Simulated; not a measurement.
{"formula": "AgHg4F10", "space_group": "C2/m", "property": "Bader charges", "method": {"name": "r²SCAN, with Bader's analysis of the density", "program": "our DFT code", "known_error": "In our tests on over 100 crystals, our DFT code's and VASP's mean charges of an element differed by 0.01 e in the median, and by about 0.3 e at most, in perchlorates, where our DFT code's match a calculation with all the electrons."}, "notes": ["A Bader charge is not an oxidation state: in a salt it's usually smaller, and in an alloy it also counts how the atoms share the space.", "Our own script averages the atoms' charges, and gives any maximum of the density on a bond between two like atoms of a non-metal or metalloid to those atoms.", "The values leave out spin–orbit coupling.", "The remaining notes are on the crystal's structure and ground state.", "r²SCAN can choose the wrong magnetic order, or give one to a crystal that really has none."], "caution": "The crystal's structure or ground state is in some doubt; see the notes after the results.", "values": {"mean_charges_e": {"Ag": 1.3, "Hg": 1.38, "F": -0.68}, "mean_basin_volumes_Å3": {"Ag": 15.0, "Hg": 17.2, "F": 12.7}}, "structure": {"cell": {"a": 27.643, "b": 3.952, "c": 3.888, "beta": 96.25}, "sites": [["Ag", "2a", 0, 0, 0], ["Hg", "4i", 0.1995, 0, 0.21], ["Hg", "4i", 0.4015, 0, 0.3581], ["F", "4i", 0.0475, 0, 0.6276], ["F", "4i", 0.1482, 0, 0.6685], ["F", "4i", 0.2496, 0, 0.7496], ["F", "4i", 0.3503, 0, 0.8305], ["F", "4i", 0.4513, 0, 0.8785]], "relaxed_in": "r²SCAN", "starting_structure": "a calculated one from the Alexandria database"}, "ground_state": {"method": "r²SCAN", "program": "our DFT code", "energy_above_hull_meV_per_atom": 17, "magnetic_order": "antiferromagnetic"}, "notes_on_the_results": {"notes": ["The remaining notes are on the crystal's structure and ground state.", "The crystal's relaxation began in space group I4/mmm with 15 atoms in the primitive cell, and didn't keep that symmetry.", "Against the structure on which the magnetic orders were first compared, the lowest one's relaxation strains the crystal by up to 1.9% and shifts atoms by up to 0.31 Å.", "Without a U, the gap in r²SCAN of a compound with moments on an open d shell can be several times too narrow."]}, "run_times": {"this_property": ["Our DFT code, r²SCAN single point with Bader charges (30 atoms, 96 k-points, spin-polarised): 51 s on 16 vCPUs (Intel Xeon)."]}}